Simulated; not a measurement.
{"formula": "ZrIr2In7", "space_group": "I4/mmm", "property": "Mössbauer parameters", "of": {"nucleus": "193Ir"}, "method": {"name": "r²SCAN", "program": "dft", "known_error": "These runs use's own PAW data, which differ from the ground state's."}, "notes": ["Spin–orbit coupling is left out, which can move the gradients at and beside Ir and In. In our tests it moved some heavy elements' by next to nothing, and Bi's in Bi₂Se₃ by over half."], "values": {"sites": {"Ir": {"isomer_shift_mm_per_s": -0.21, "quadrupole_splitting_mm_per_s": -0.75, "Vzz_1e21_V_per_m2": -4.85, "asymmetry": 0, "Vzz_axis": "along c"}}}, "structure": {"cell": {"a": 4.49, "c": 21.541}, "sites": [["Zr", "2a", 0, 0, 0], ["Ir", "4e", 0, 0, 0.171], ["In", "2b", 0, 0, 0.5], ["In", "4d", 0, 0.5, 0.25], ["In", "8g", 0, 0.5, 0.1042]], "relaxed_in": "r²SCAN", "starting_structure": "a calculated one, made by putting other elements into a structure from the Materials Project or the Crystallography Open Database and relaxing it with the learned potential PET-OMat"}, "ground_state": {"method": "r²SCAN", "program": "dft", "energy_above_hull_meV_per_atom": 29, "magnetic_order": "none"}, "notes_on_the_results": {"notes": ["The parameters are for atoms at rest. Velocities are for the γ ray of 73 keV. The splitting has the sign of eQVzz, for the ground level's tabulated quadrupole moment Q of +751 mb (Stone, IAEA, INDC(NDS)-0833, 2021).", "By Löwdin's projections in the DFT code, Ir's d orbitals hold 8.28 electrons, and dxy + dx²−y² − (dxz + dyz)/2 − dz² is 0.00, with z along the axis of Vzz. These counts move charge from anions to cations, so they compare only between sites with like neighbours, and to about 0.03 electron. A positive imbalance makes Vzz more positive, but uneven p orbitals, which aren't counted, often outweigh it.", "The isomer shift is against Ir metal, from the density at the nucleus by a straight line that is fitted to the measured shifts of 7 sites. So few sites make the known error itself unsure, and five of them are complex ions, which we calculated in salts of our own choice."]}, "run_times": {"this_property": ["r²SCAN single point with electric field gradients (10 atoms, 1,944 k-points): 37 s on 4 vCPUs (Intel Xeon).", "r²SCAN single point with electric field gradients on a coarser k-mesh as a check (10 atoms, 800 k-points): 55 s on 4 vCPUs (Intel Xeon).", "r²SCAN single point (10 atoms, 512 k-points): 27 s on 4 vCPUs (AMD EPYC).", "Together these used 7.9 vCPU-minutes."]}}